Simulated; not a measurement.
{"material": "Ag(111) on LiTaO₃(10−10) (lithium niobate structure)", "family": "metal films on oxides and halides", "design": {"metal": "Ag(111)", "substrate": "LiTaO3(10-10)"}, "interface": "Ag(111) on LiTaO₃(10−10) (lithium niobate structure)", "metal_structure": "fcc", "model": "A clean film on a clean face, at 0 K. It is strained to a common cell with at least six of its atoms to a layer, and never to a smaller one or a multiple of that, even where the two lattices match, so it usually meets the face at many different sites. The work of adhesion is the work to part them, or twice the metal's surface energy if that is less. The contact angle follows from it by the Young–Dupré equation.", "method": "r²SCAN+rVV10 with PAW at 450 eV, in the DFT code. The learned potential PET-MAD searched for the face's reconstruction and the film's placing, and DFT relaxed the lowest that it found, with the ceramic's lower half held and the film's outer layers rigid. There is no dipole correction. Each material's crystal and surface energy, and an insulator's band edges, were calculated once beforehand, and aren't among this design's timed runs.", "check_against_measurements": {"summary": "The work of adhesion was compared with published wetting, mostly read at second hand (Harding 1970, Ogino 1973, Li 1992, Gladkikh 2015, and others). Nearly all is of liquid drops, whose works were divided by 0.78, the median ratio of the liquids' measured tensions to the calculated surface energies. On 46 pairs, changes were 0.73 J/m² off, against 0.84 for predicting none, but changes of substrate alone were no better than predicting none, and Fe, Co and Ni on silica came out about 1 J/m² too low. So the least change is supported only for a change of metal. A single contact angle, fitted to all pairs, does better, at 0.60. Pairs that reacted in the laboratory were left out, though some are allowed here, such as Ti on MgO. The angle was not scored, and the height and the barrier are unchecked. Three pairs that were found later, on Y₂O₃ and BaTiO₃, were missed by 0.4 to 0.6 J/m², and leave those figures nearly as they are. Only 16 of the listed crystals were compared, so the rest are unchecked, as are films of Sb, Bi and compounds.", "properties": {"work of adhesion": {"bar": "missed, with an error in a change of 0.73 J/m² where at most 0.45 was allowed, and 73% of signs right where 80% were needed", "least_change_taken_as_resolved": "0.8 J/m²"}}, "failed": {"a work of adhesion's change between two substrates": "an error in a change of 0.68 J/m², against a bar of 0.45 and 0.60 for predicting no change"}}, "warnings": ["There is no Hubbard U, and no spin unless the metal is a magnet, so electrons that pass to the oxide's cations are poorly described."], "work_of_adhesion_J_per_m2": 0.62, "work_to_part_J_per_m2": 0.62, "work_to_part_before_sides_relax_J_per_m2": 0.96, "work_to_part_by_PET_MAD_J_per_m2": 0.21, "given_back_as_sides_relax_J_per_m2": {"film": 0.02, "ceramic": 0.32}, "contact_angle_degrees": 120, "metal_surface_energy_J_per_m2": 1.24, "ceramic_surface_energy_mean_of_both_faces_J_per_m2": 1.66, "first_layer_above_highest_ceramic_atom_angstrom": 2.08, "first_layer_to_nearest_ceramic_atom": {"Ag–O": {"least_angstrom": 2.41, "mean_angstrom": 2.7, "film_atoms": 10, "film_atoms_near_the_least": 8, "near_means_within_angstrom": 0.35}, "Ag–Li": {"least_angstrom": 2.86, "mean_angstrom": 3.4, "film_atoms": 10, "film_atoms_near_the_least": 4, "near_means_within_angstrom": 0.35}, "Ag–Ta": {"least_angstrom": 3.07, "mean_angstrom": 3.5, "film_atoms": 10, "film_atoms_near_the_least": 6, "near_means_within_angstrom": 0.35}}, "in_the_top_angstrom_of_a_cell_of_the_bare_face": "4 O and 2 Li", "area_angstrom2": 70.4, "film_principal_strains": [0.0249, -0.0448], "angle_as_laid_between_film_shortest_in_plane_bond_and_face_shortest_repeat_degrees": 28.3, "k_mesh": [5, 2, 1], "electron_barrier_with_HSE06_edges_eV": 1.64, "ceramic_HSE06_gap_on_its_mesh_eV": 5.48, "barrier_range_over_the_middle_atoms_eV": 1.34, "barrier_definition": "The bulk's HSE06 conduction edge, lined up on the electrostatic potential at the slab's middle atoms, less the slab's r²SCAN+rVV10 Fermi level. The range is the span of those atoms' line-ups. That span is between single sites of a thin, relaxed slab, and isn't the mean's error. In 173 test designs the innermost atoms alone moved the mean by at most about 0.25 eV.", "bulk_HSE06_and_r2SCAN_edges_seconds_on_16_CPUs": 25, "crystals": ["LiTaO₃ is indexed in R3c, with a = 5.116 Å, c = 13.763 Å, as DFT relaxed it. It started from the Crystallography Open Database's entry 2101846, which PET-MAD relaxed first."], "structure_relaxed_by_PET_MAD": {"cell_angstrom": [[-1.782, 4.795, 0.0], [-12.901, -4.795, 0.0], [0.0, 0.0, 29.468]], "elements": ["O", "O", "O", "O", "Li", "Li", "Ta", "Ta", "O", "O", "O", "O", "O", "O", "Li", "Li", "Ta", "Ta", "O", "O", "O", "O", "O", "O", "Li", "Li", "Ta", "Ta", "O", "O", "O", "O", "O", "O", "Li", "Li", "Ta", "Ta", "O", "O", "O", "O", "O", "O", "Li", "Li", "Ta", "Ta", "O", "O", "O", "O", "O", "O", "Li", "Li", "Ta", "Ta", "O", "O", "Ag", "Ag", "Ag", "Ag", "Ag", "Ag", "Ag", "Ag", "Ag", "Ag", "Ag", "Ag", "Ag", "Ag", "Ag", "Ag", "Ag", "Ag", "Ag", "Ag", "Ag", "Ag", "Ag", "Ag", "Ag", "Ag", "Ag", "Ag", "Ag", "Ag", "Ag", "Ag", "Ag", "Ag", "Ag", "Ag", "Ag", "Ag", "Ag", "Ag"], "positions_angstrom": [[-14.288, -0.324, 5.5], [-6.363, -1.895, 5.5], [-5.072, 1.772, 6.428], [-10.917, -2.257, 6.429], [-4.537, -1.643, 6.149], [-12.741, 0.679, 6.149], [-8.908, 1.935, 6.781], [-0.813, -0.092, 6.781], [-9.426, 0.166, 6.499], [-2.361, 0.91, 6.499], [-8.408, -1.944, 7.792], [-2.968, 3.173, 7.793], [-12.737, -3.861, 8.012], [-7.499, 1.798, 8.012], [-1.18, 2.362, 8.211], [-7.583, -0.162, 8.21], [-3.961, 1.321, 7.727], [-10.369, -1.19, 7.727], [-4.291, -0.567, 7.999], [-11.852, 0.025, 8.0], [-5.011, 1.967, 9.244], [-10.742, -2.364, 9.244], [-9.138, 0.026, 9.415], [-2.234, 1.204, 9.415], [-8.635, -3.21, 9.463], [-2.185, -0.812, 9.463], [-13.212, 0.546, 9.463], [-4.98, -1.851, 9.463], [-13.529, -1.327, 9.662], [-6.443, -0.639, 9.662], [-12.723, -3.643, 10.79], [-7.346, 1.639, 10.79], [-3.987, -0.82, 10.848], [-11.784, 0.414, 10.847], [-5.133, 0.778, 10.713], [-11.616, -1.544, 10.711], [-8.066, -0.254, 10.871], [-1.605, 2.118, 10.871], [-8.401, -2.145, 11.113], [-3.096, 3.329, 11.104], [-9.22, 0.378, 12.331], [-2.071, 0.885, 12.327], [-13.581, -1.428, 12.365], [-6.549, -0.601, 12.367], [-1.914, 4.817, 12.369], [-6.546, -2.5, 12.347], [-4.46, 3.771, 12.535], [-9.151, -3.376, 12.54], [-5.176, 1.877, 12.534], [-10.929, -2.411, 12.53], [-4.055, -0.483, 13.886], [-11.63, 0.108, 13.879], [-8.464, -2.268, 13.801], [-3.207, 3.386, 13.787], [-8.538, -0.4, 14.056], [-2.065, 1.916, 14.053], [-12.238, -1.658, 13.592], [-5.674, 0.446, 13.59], [-13.058, -2.898, 14.674], [-7.091, 0.844, 14.689], [-4.963, 7.614, 16.792], [-2.768, 5.673, 16.817], [-7.516, 6.656, 16.836], [-5.358, 4.745, 16.754], [-10.111, 5.671, 16.836], [-7.923, 3.747, 16.895], [-12.675, 4.682, 16.778], [-10.497, 2.765, 16.736], [-15.274, 3.777, 16.888], [-13.063, 1.836, 16.831], [-3.728, 4.325, 19.191], [-3.335, 7.192, 19.226], [-6.301, 3.362, 19.226], [-5.909, 6.234, 19.207], [-8.892, 2.385, 19.213], [-8.492, 5.283, 19.248], [-11.461, 1.426, 19.2], [-11.059, 4.298, 19.185], [-14.052, 0.488, 19.234], [-13.642, 3.353, 19.234], [-4.288, 5.84, 21.615], [-2.107, 3.922, 21.615], [-6.868, 4.881, 21.615], [-4.687, 2.963, 21.615], [-9.449, 3.922, 21.615], [-7.267, 2.004, 21.615], [-12.029, 2.963, 21.615], [-9.848, 1.045, 21.615], [-14.609, 2.004, 21.615], [-12.428, 0.086, 21.615], [-4.882, 7.439, 23.968], [-2.701, 5.521, 23.968], [-7.463, 6.48, 23.968], [-5.281, 4.562, 23.968], [-10.043, 5.521, 23.968], [-7.862, 3.603, 23.968], [-12.623, 4.562, 23.968], [-10.442, 2.644, 23.968], [-15.203, 3.603, 23.968], [-13.022, 1.685, 23.968]]}, "structure_relaxed_by_DFT": {"cell_angstrom": [[-1.782, 4.795, 0.0], [-12.901, -4.795, 0.0], [0.0, 0.0, 29.468]], "elements": ["O", "O", "O", "O", "Li", "Li", "Ta", "Ta", "O", "O", "O", "O", "O", "O", "Li", "Li", "Ta", "Ta", "O", "O", "O", "O", "O", "O", "Li", "Li", "Ta", "Ta", "O", "O", "O", "O", "O", "O", "Li", "Li", "Ta", "Ta", "O", "O", "O", "O", "O", "O", "Li", "Li", "Ta", "Ta", "O", "O", "O", "O", "O", "O", "Li", "Li", "Ta", "Ta", "O", "O", "Ag", "Ag", "Ag", "Ag", "Ag", "Ag", "Ag", "Ag", "Ag", "Ag", "Ag", "Ag", "Ag", "Ag", "Ag", "Ag", "Ag", "Ag", "Ag", "Ag", "Ag", "Ag", "Ag", "Ag", "Ag", "Ag", "Ag", "Ag", "Ag", "Ag", "Ag", "Ag", "Ag", "Ag", "Ag", "Ag", "Ag", "Ag", "Ag", "Ag"], "positions_angstrom": [[-14.288, -0.324, 5.5], [-6.363, -1.895, 5.5], [-5.072, 1.772, 6.428], [-10.917, -2.257, 6.429], [-4.537, -1.643, 6.149], [-12.741, 0.679, 6.149], [-8.908, 1.935, 6.781], [-0.813, -0.092, 6.781], [-9.426, 0.166, 6.499], [-2.361, 0.91, 6.499], [-8.408, -1.944, 7.792], [-2.968, 3.173, 7.793], [-12.737, -3.861, 8.012], [-7.499, 1.798, 8.012], [-1.18, 2.362, 8.211], [-7.583, -0.162, 8.21], [-3.961, 1.321, 7.727], [-10.369, -1.19, 7.727], [-4.291, -0.567, 7.999], [-11.852, 0.025, 8.0], [-5.011, 1.967, 9.244], [-10.742, -2.364, 9.244], [-9.138, 0.026, 9.415], [-2.234, 1.204, 9.415], [-8.635, -3.21, 9.463], [-2.185, -0.812, 9.463], [-13.212, 0.546, 9.463], [-4.98, -1.851, 9.463], [-13.529, -1.327, 9.662], [-6.443, -0.639, 9.662], [-12.701, -3.619, 10.777], [-7.314, 1.636, 10.776], [-3.969, -0.817, 10.805], [-11.77, 0.422, 10.804], [-5.096, 0.793, 10.726], [-11.572, -1.534, 10.726], [-8.05, -0.257, 10.871], [-1.595, 2.127, 10.872], [-8.417, -2.135, 11.063], [-3.099, 3.309, 11.064], [-9.267, 0.352, 12.266], [-2.116, 0.866, 12.266], [-13.63, -1.469, 12.456], [-6.61, -0.604, 12.456], [-1.906, 4.855, 12.832], [-6.502, -2.532, 12.843], [-4.479, 3.764, 12.484], [-9.163, -3.385, 12.481], [-5.056, 1.818, 12.474], [-10.866, -2.28, 12.473], [-4.111, -0.562, 13.737], [-11.714, 0.134, 13.732], [-8.406, -2.312, 13.777], [-3.208, 3.438, 13.778], [-8.469, -0.42, 13.823], [-2.009, 1.97, 13.823], [-12.217, -1.757, 13.616], [-5.73, 0.537, 13.618], [-12.952, -3.368, 14.231], [-7.338, 1.269, 14.235], [-5.036, 7.667, 16.232], [-2.852, 5.7, 16.35], [-7.596, 6.7, 16.362], [-5.469, 4.818, 16.243], [-10.196, 5.703, 16.361], [-8.007, 3.826, 16.376], [-12.751, 4.654, 16.243], [-10.559, 2.776, 16.214], [-15.326, 3.78, 16.387], [-13.141, 1.859, 16.349], [-3.806, 4.36, 18.633], [-3.412, 7.231, 18.676], [-6.374, 3.405, 18.691], [-5.974, 6.289, 18.659], [-8.96, 2.436, 18.671], [-8.562, 5.328, 18.721], [-11.517, 1.447, 18.64], [-11.126, 4.329, 18.626], [-14.114, 0.516, 18.707], [-13.709, 3.385, 18.707], [-4.349, 5.873, 21.033], [-2.168, 3.955, 21.033], [-6.929, 4.914, 21.033], [-4.748, 2.996, 21.033], [-9.51, 3.955, 21.033], [-7.328, 2.037, 21.033], [-12.09, 2.996, 21.033], [-9.908, 1.078, 21.033], [-14.67, 2.037, 21.033], [-12.489, 0.119, 21.033], [-4.943, 7.471, 23.386], [-2.762, 5.553, 23.386], [-7.524, 6.512, 23.386], [-5.342, 4.594, 23.386], [-10.104, 5.553, 23.386], [-7.922, 3.635, 23.386], [-12.684, 4.594, 23.386], [-10.502, 2.676, 23.386], [-15.264, 3.635, 23.386], [-13.083, 1.717, 23.386]]}, "run_times": ["search of a film's placings with PET-MAD (100 atoms): 131 s on 16 vCPUs (AMD EPYC).", "r²SCAN+rVV10 relaxation of a slab, 5 runs (40 to 100 atoms): 64 to 776 s each on 16 vCPUs (AMD EPYC, Intel Xeon).", "r²SCAN+rVV10 levels of a slab (100 atoms): 65 s on 16 vCPUs (AMD EPYC)."]}